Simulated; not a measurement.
{"formula": "GaSb", "space_group": "F-43m", "property": "the optical frequencies, with the atoms that move in each", "method": {"name": "lattice dynamics at Γ, starting from the crystal as relaxed in OFR2", "program": "VASP 6.6.1", "run_in": "OFR2", "as_run": ["VASP calculated the vibrations at Γ from displacements in OFR2, for the relaxed crystal."], "in_general": "The harmonic frequencies at the zone centre of the primitive cell are calculated in the ground state's own method and magnetic order, for a metal or an insulator. They leave out the longitudinal shift, anharmonicity and the rest of the zone, so they can't show that a crystal is stable. Against 15 or more crystals' measurements, r²SCAN's and HSE06's highest frequency was typically 2 or 3% off, more if soft. Our DFT code gives the force constants, or VASP the forces on displaced atoms, from which our own scripts take them. The scripts impose the crystal's symmetry and the acoustic sum rule, and find the modes."}, "notes": ["VASP calculated the vibrations at Γ from displacements in OFR2, for the relaxed crystal."], "structure": {"cell": {"a": 6.087}, "sites": [["Ga", "4a", 0, 0, 0], ["Sb", "4c", 0.25, 0.25, 0.25]], "relaxed_in": "OFR2", "starting_structure": "a calculated one from the Materials Project"}, "values": {"lowest_optical_vibration_at_Γ_in_cm⁻¹": 226, "highest_vibration_at_Γ_without_the_longitudinal_shift_in_cm⁻¹": 226}, "notes_on_the_results": {"notes": ["Optical vibrations at Γ in cm⁻¹: 226 (×3). Its kinetic energy is 64% Ga and 36% Sb. In a polar crystal these are the transverse frequencies.", "Each element's frequency in cm⁻¹, if one of its atoms moved in every primitive cell, all in step, with the other atoms held, as a root mean square over sites and directions: Ga 180 and Sb 136. The root mean square of all the frequencies at Γ, with the three acoustic ones as zero, is 160 cm⁻¹."]}, "run_times": {"this_calculation": ["VASP, OFR2 forces in one displaced cell for Γ phonons, 4 runs (2 atoms, 9×9×9 k-mesh): 45 to 80 s each on 16 vCPUs, summing to 4.2 min."]}}